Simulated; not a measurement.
{"step": "Ni(CH3NC(CH3)NCH2)(Me-amd)* → Ni(Me-amd)* + CH3NC(CH3)NCH2*", "abbreviations": {"Me-amd": "N,N'-dimethylacetamidinate, C4H9N2"}, "face": "NiSi(010)", "about": "Part of a network of reactions for the thermal atomic layer deposition of NiSi on itself. The slab was cut from the crystal at rev-vdW-DF2's lattice (a = 5.156, b = 3.364, c = 5.600 Å), and is 6.7 Å thick, with its lowest 40% of atoms held and Ni and Si outermost. In rev-vdW-DF2 its surface energy is 16% above that of the lowest face that was tried, (111), at chemical potentials midway between those of the film's equilibria with its two neighbouring solids. In rev-vdW-DF2's tests of this slab with Cl, CO and an adatom, a finer k-mesh than the energies' moved an energy of adsorption by up to 0.01 eV (0.9%), a wider cell (where the site was the same) by 0.05 eV (3.9%), and more held layers by 0.03 eV (2.3%), where the percentages are of those energies' mean size. Large adsorbates in the wide cell also shift the top atoms sideways, by up to 0.5 Å, which those tests don't cover. ", "method": "Plane-wave PAW DFT in our DFT code. rev-vdW-DF2 made the structures and vibrations, from starts that learned potentials proposed, and r²SCAN+rVV10, optB88-vdW and RPBE are single points on those structures. optB88-vdW is close kin to rev-vdW-DF2, so their agreement shows little, and RPBE has no dispersion, so it binds large fragments too weakly. A star marks what is adsorbed. Each fragment is alone in its cell on a clean face, where a film that grows is crowded and rough. Energies are electronic, with no zero-point energy unless they say so. The slab is Ni60Si60, with its lowest 48 atoms held, in a cell of 1.73 nm² by 25 Å, with a dipole correction. Its k-mesh is 2×2 shifted for structures and 3×3 shifted for energies, which are extrapolated from a Gaussian smearing of 0.2 eV. Each energy had a search for lower electronic states. rev-vdW-DF2's also tested for a magnet, and the other methods have spin only where it found one. Wavenumbers are with the slab held still, so by the reduced mass the stretch of a bond to one of its atoms is too low, by up to about half where that atom is much the lighter. Reactants and products are each at their lowest found, and apart, from runs that aren't among those timed here. Atoms count as bonded within 1.22 times the sum of their covalent radii plus 0.1 Å, and hollows of different stacking aren't told apart.", "search": "The learned potential PET-MAD began 32 scans, and refined the lowest, which it also tried at 24 other places. Another learned potential climbed from 32 copies of the lowest tops. DFT tried 2 of the lowest paths, and a lower one may exist. Moves between sites and conformers are taken to be faster than the step. One calculator jumped between all these structures, which is the likely cause of any warning on its trajectory's energy.", "known_errors": ["Against 15 barriers of small molecules on Ru, Rh, Ir and NiAl, derived from measurements (three are those of functionals that match molecular beams, one of them RPBE), the mean absolute error was 0.41 eV (46% of the mean size) in rev-vdW-DF2, 0.50 (55%) in r²SCAN+rVV10, 0.35 (39%) in optB88-vdW and 0.16 (18%) in RPBE. On average rev-vdW-DF2 put the 7 from the gas 0.56 eV (77%) too low, the 5 splittings on the surface 0.29 eV (31%) too low and the 3 recombinations 0.28 eV (22%) too high. In rev-vdW-DF2, 29 differences between them of over 0.2 eV (0.87 on average) were 58% off, and 86% had the right sign. So rev-vdW-DF2 missed our pass mark (0.2 eV and 25%, with differences under 50% off and 85% right in sign). RPBE met it. Trends between faces are barely tested. No measured case had a halogen, a precursor or a large ligand, or was on Mo or a silicide.", "In all 26 whole reactions that were checked against tabulated enthalpies (of metal halides, carbonyls and RuO₄), all four methods put the way from the gaseous precursor to the film too far uphill, by a mean 1.6 to 1.9 eV a molecule (47% to 57% of the mean size). Their spread doesn't show this error, and how it's shared among the steps is unknown.", "A random 162 steps were searched again on PET-MAD alone, about three times as hard and from another seed. In rev-vdW-DF2 its top was over 0.1 eV lower (about 14% of a typical barrier) in 24, and that much higher in 11. Only 10 of the lower ones were converged saddles that lead to the products, and those were at most 0.5 eV lower.", "As a test of the program alone, VASP made r²SCAN+rVV10 single points on the same structures for 1099 steps of smaller fragments without spin. Its barriers differed from our DFT code's by a mean 0.004 eV (0.6% of their mean size), and by at most 0.03."], "outcome": "On the lowest proposed path DFT couldn't converge this step's saddle, so the barrier is only an estimate, which may be too high or too low. The top is no stationary point: DFT relaxed it with its reacting coordinates held where PET-MAD's path was highest, and with springs on any other bond within the adsorbate that was about to part. ", "reaction_energy_eV": {"rev-vdW-DF2": -1.27, "r²SCAN+rVV10": -1.56, "optB88-vdW": -1.22, "signs": "agree"}, "in_rev-vdW-DF2": {"apart": {"Ni(CH3NC(CH3)NCH2)(Me-amd)*": "Ni to 2 Ni and 2 Si; C to 1 Si; N to 1 Si (×2)", "Ni(Me-amd)*": "Ni to 4 Ni and 3 Si; N to 1 Si; N to 1 Ni", "CH3NC(CH3)NCH2*": "C to 1 Si; N to 1 Si (×2)"}, "at_the_top": {"bonds_to_the_slab_Å": {"Ni1–Si(s)": [2.26, 2.36, 2.67], "Ni1–Ni(s)": [2.44, 2.52], "C2–Si(s)": [1.98], "N5–Si(s)": [1.88], "N20–Si(s)": [1.83]}, "own_bonds_Å": {"C2–N5": 1.47, "N5–C6": 1.35, "C6–C7": 1.5, "Ni1–N11": 1.95, "C6–N11": 1.34, "N11–C12": 1.47, "C16–N20": 1.47, "N20–C21": 1.37, "C21–C22": 1.51, "Ni1–N26": 1.98, "C21–N26": 1.31, "N26–C27": 1.46}, "bader_charge_e": -1.79, "bader_charges_e": {"Ni1": 0.16, "C2": -0.27, "N5": -1.37, "C6": 0.99, "C7": 0.01, "N11": -1.11, "C12": 0.32, "C16": 0.32, "N20": -1.4, "C21": 1.01, "C22": 0.01, "N26": -1.12, "C27": 0.32}, "work_function_eV": {"clean": 5.02, "with_it": 3.58}, "d_band_centre_of_the_bonded_atoms_when_clean_eV": -2.02, "largest_move_of_a_slab_atom_Å": 0.53, "wavenumbers_cm-1": "23 55 58 81 83 100 125 142 147 158 166 170 174 185 205 220 251 262 266 277 294 309 334 372 381 404 420 516 518 535 547 552 604 638 715 812 822 939 963 996 1001 1014 1024 1070 1077 1089 1102 1104 1122 1132 1141 1148 1175 1325 1346 1352 1367 1376 1386 1404 1408 1413 1415 1425 1426 1431 1434 1444 1450 1454 1454 1483 1545 2890 2901 2909 2928 2931 2941 2942 2953 2968 2987 2993 3011 3023 3025 3029 3054 3084"}}, "notes": ["Whatever has over nine atoms other than H is in a wider cell than the rest. Each energy is taken against its own cell's clean slab."], "doubts": ["Some of these results are doubtful; see the notes after them."], "notes_on_the_results": {"doubts": ["Ni(CH3NC(CH3)NCH2)(Me-amd)* moves distant atoms of the slab by up to 0.46 Å, so its energy may include a change of the face itself.", "The top moves distant atoms of the slab by up to 0.43 Å, so its energy may include a change of the face itself."]}, "run_times": ["a search for a fragment's poses with the learned potential PET-MAD (150 atoms): 1,448 s on 16 vCPUs (Intel Xeon).", "a search for a step's saddles with the learned potential PET-MAD (150 atoms): 2,770 s on 16 vCPUs (Intel Xeon).", "rev-vdW-DF2 search for a saddle and its ends in our DFT code, with the learned potential PET-MAD choosing the steps (150 atoms): 5,214 s on 16 vCPUs (Intel Xeon).", "rev-vdW-DF2 relaxation of a slab in our DFT code (120 atoms): 128 s on 16 vCPUs (Intel Xeon).", "rev-vdW-DF2 single point on a slab in our DFT code, with a search for lower electronic states, 3 runs (120 to 150 atoms): 95 to 746 s each on 16 vCPUs (AMD EPYC, Intel Xeon).", "r²SCAN+rVV10 single point on a slab in our DFT code, with a search for lower electronic states, 2 runs (120 to 150 atoms): 472 to 1,080 s each on 16 vCPUs (Intel Xeon).", "optB88-vdW single point on a slab in our DFT code, with a search for lower electronic states, 2 runs (120 to 150 atoms): 124 to 225 s each on 16 vCPUs (AMD EPYC, Intel Xeon).", "RPBE single point on a slab in our DFT code, with a search for lower electronic states, 2 runs (120 to 150 atoms): 119 to 165 s each on 16 vCPUs (AMD EPYC, Intel Xeon).", "searches for saddles and their ends with a learned potential, and not DFT (150 atoms): 34 s on one shared H100.", "rev-vdW-DF2 force constants of an adsorbate by finite differences in our DFT code, 5 runs (150 atoms): 1,690 to 4,539 s each on 16 vCPUs (Intel Xeon)."]}